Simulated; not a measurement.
{"formula": "LiCa2PuS4", "space_group": "P2/m", "property": "effective masses", "method": {"name": "r²SCAN without spin–orbit coupling or phonons, as the bare bands' conductivity masses, averaged over each edge's carriers at 300 K", "program": "The DFT code and BoltzTraP2 26.3.1", "known_error": "We have no test on magnets or on bands as narrow as its electrons', whose masses depend strongly on the functional, and whose real carriers often hop as small polarons."}, "notes": ["A carrier's mass is the harmonic mean over directions.", "The distance to the next band is the least at one k-point, among the states within 0.1 eV of the edge.", "A density-of-states mass is that of one band with both spins which would hold as many carriers.", "The moments are held in their order, which a real crystal may have lost at 300 K. Another order, even of nearly the same energy, can halve or double a heavy mass.", "Values are capped at 50 mₑ. A heavier mass is only rough, and the interpolation's noise can make it far too light.", "In reality an actinide's 5f bands are much changed by spin–orbit coupling and by correlation, which are left out, so the figures for any edge that is made of them are only a rough guide.", "Coordinates of k are in the reciprocal axes of the conventional cell.", "The remaining notes are on the crystal's structure and ground state.", "A partly filled 5f shell has several states in r²SCAN, and a calculation can end in one that is up to 0.1 eV per atom above the lowest, with another gap and another ranking of the magnetic orders.", "r²SCAN puts the filled 5f levels of plutonium too high and the empty ones too low, so the real gap may be much wider than r²SCAN's.", "The ground state's two gaps alone don't show whether spin–orbit coupling has inverted the bands.", "With spin–orbit coupling a gap in r²SCAN is usually too narrow, unless the bands are inverted, so it needn't be nearer the real one than the gap without.", "r²SCAN can choose the wrong magnetic order, or give one to a crystal that really has none."], "caution": "Some of these results are doubtful; see the notes after them.", "values": {"electron_mass_mₑ": 15, "electron_masses_by_direction_mₑ": {"along b": 6.2, "at 3° from [101]": 29, "at 2° from [10−1]": "over 50"}, "electron_density_of_states_mass_mₑ": 11, "effective_density_of_conduction_states_at_300_K_per_cm3": 8.6e+20, "conduction_bottom_at": "zone-boundary point k = (0, 0.5, 0.5)", "distance_to_the_next_conduction_band_of_its_spin_eV": 0.24, "distance_to_the_conduction_bottom_of_the_other_spin_eV": 0.51, "hole_mass_mₑ": 1.9, "hole_masses_by_direction_mₑ": {"along b": 0.99, "at 5° from the normal to the ab plane": 3.2, "at 5° from a": 4.4}, "hole_density_of_states_mass_mₑ": 1.0, "effective_density_of_valence_states_at_300_K_per_cm3": 2.6e+19, "valence_top_at": "Γ", "distance_to_the_next_valence_band_of_its_spin_eV": 0.14, "distance_to_the_valence_top_of_the_other_spin_eV": 1.29}, "structure": {"cell": {"a": 6.824, "b": 4.041, "c": 6.891, "beta": 108.73}, "sites": [["Li", "1a", 0, 0, 0], ["Ca", "1f", 0, 0.5, 0.5], ["Ca", "1g", 0.5, 0, 0.5], ["Pu", "1e", 0.5, 0.5, 0], ["S", "2m", 0.2495, 0, 0.7566], ["S", "2n", 0.2527, 0.5, 0.2485]], "relaxed_in": "r²SCAN", "starting_structure": "a calculated one from the Alexandria database"}, "ground_state": {"method": "r²SCAN", "program": "dft", "energy_above_hull_meV_per_atom": 35, "magnetic_order": "ferromagnetic", "kind_of_order_is_decided_in_this_method": false}, "notes_on_the_results": {"notes": ["Electrons, whose edge lies at the zone-boundary point k = (0, 0.5, 0.5): 6.23 mₑ along b, 28.9 at 3° from [101] and 110 at 2° from [10−1], with a harmonic mean of 14.7. Their density-of-states mass, that of one band with both spins which would hold as many carriers as all their valleys do, is 10.5 mₑ. At the edge's own wavevector, the next band of its spin lies 0.33 eV higher. Among the states within 0.1 eV of the edge, that vertical distance falls to about 0.24 eV. The other spin's edge lies about 0.51 eV higher.", "HSE06 puts the conduction bottom at Γ, so the electrons' masses may differ from these.", "The gap of these bands, 0.68 eV, is well under HSE06's, 1.61, so their edges may be other states than the real ones, or have other shapes.", "The remaining notes are on the crystal's structure and ground state.", "The ground state's moments on plutonium are the spins alone, without the orbital moments that spin–orbit coupling brings. The real moments on plutonium, and their order, may be quite different, or they may vanish.", "The magnetic order is undecided, since the lowest states are too close to rank with confidence.", "The gap depends on the order: in r²SCAN and on the same k-points, another state, with opposed spins and no net moment, has a gap that is 0.12 eV wider."]}, "run_times": {"this_property": ["r²SCAN single point with band energies, 5 runs (8 atoms, 240 k-points, spin-polarised): from 14 s (bands at 90 k-points) to 45 s (bands at 320 k-points) on 16 vCPUs, summing to 1.9 min.", "BoltzTraP2, band interpolation and Boltzmann transport (8 atoms, 7 bands, 613 irreducible k-points): 8 s on 4 vCPUs (Intel Xeon).", "Together these used 31 vCPU-minutes."]}}